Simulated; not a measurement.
{"material": "amorphous Al₂O₃", "defect": "Cl in place of O", "method": "These results are calculated by density functional theory, in the hybrid HSE06 unless a key names another functional. The film is modelled by 6 periodic cells, with no surface, which were chosen from 8 for a low energy and a wide gap. First the learned potential PET-MAD-S 1.6 quenched them from the melt at about 60 K/ps, with springs to keep hot anions from pairing. r²SCAN then aged each by keeping whichever of over 100 local disturbances lowered it, and r²SCAN+rVV10 relaxed it to zero stress. Plain r²SCAN then relaxed its atoms once more. Each site is a random O atom of a cell. The film only relaxes about the defect, and isn't melted or annealed with it, so an impurity that was there during growth may be bonded otherwise. Our plane-wave PAW DFT code relaxed each charge at fixed volume and spin, first in r²SCAN (500 eV) from distorted starts and from the neighbouring charges' structures, and then in HSE06 (450 eV) from the best of those, at the k-point (¼, ¼, ¼), with Γ too for the band edges. Spin–orbit coupling and zero-point motion are left out. Charged cells have Kumagai and Oba's correction, and vertical levels that of Gake et al., both in our own code, with the film's dielectric constants from perturbation theory in r²SCAN, at Γ in one to three of its cells.", "known_error": "In our tests, mostly on vacancies, H and main-group guests in oxides and nitrides, a site's thermodynamic level in HSE06 moved by 0.05 eV in VASP at the same structures (root mean square), by 0.2 in a cell four times as large, and by 0.2 with 60% more starts, which moved a mean of six sites by 0.1. Most hardly moved, and a few by 1 eV or more. Those starts moved HSE06's vertical levels by 0.4 eV, and formation energies in both HSE06 and r²SCAN by 0.2, apart from two sites in Si₃N₄. Where we compared them, HSE06's gaps of such cells lay from about 1.5 eV under measured ones (SiO₂ and AlN) to about 1 over (Nb₂O₅), so whether a level near an edge is in a real film's gap isn't settled.", "check_against_measurements": "In HSE06, eleven vertical levels in amorphous oxides were 0.9 eV from measured absorption, photoemission and detrapping energies (root mean square), which misses our bar of 0.6, though an absorption also has the attraction that these leave out. The error in a change was 1.2 eV, against 2.1 for predicting none. HSE06's thermodynamic levels in two silicate glasses failed against redox potentials in melts: under 80% of pairs were in order, and changes were worse than predicting none. A melt compensates each charge and these cells don't, and the errors follow the defect's charge, by about 1 eV for each unit.", "warnings": [], "definitions": "A level is the Fermi level at which two relaxed charges are equal in energy, whatever barrier lies between them. A vertical level keeps the atoms of its first charge, and has no attraction between electron and hole. Each method's edges are its own highest filled and lowest empty levels of the same cell with nothing added. They can be tail states, and they and the film's own traps can lie on the miscoordinated atoms that a fast quench leaves. U is the level at which a charge gains an electron less that at which it loses one. It is given only at sites where every carrier is on or beside the defect, so its mean needn't be the difference of the mean levels. A carrier counts as spread if under about half of it lies in a sphere of 15 atoms' volume. So small a cell can't hold a shallow, hydrogen-like state. A state with no unpaired electron is spin-restricted. Each method has its own state of each charge, which is the lowest that it found, except that one with a spread carrier has to be 0.7 eV lower to count, and one with a carrier trapped elsewhere 0.5 eV. Charges that weren't tried can be lower, as the film itself can trap further carriers. A bond is any contact within 0.45 Å of the covalent radii's sum that no third atom bridges at over 80°. Formation energies have the Fermi level at the method's own valence edge, and exchange atoms with Cl₂ molecules and O₂ molecules. They leave out what the glass itself gained, where undoing the defect shows a gain. An atom's spin or share is that in its Voronoi cell.", "charges_tried": ["+1", "0", "−1"], "site": "3 of 6", "place_angstrom": [4.13, 1.72, 4.85], "bonds_of_the_O_that_was_there_in_r2scan": "Al at 1.75, Al at 1.79, Al at 1.87 Å", "the_host_cells_atoms_by_number_of_bonds_in_r2scan": {"Al": {"4": 24, "5": 19, "6": 1}, "O": {"2": 4, "3": 59, "4": 3}}, "structure_before_relaxing_made_from_the_r2scan_host": {"lattice_angstrom": [[10.36, -0.039, 0.271], [-0.034, 10.699, -0.003], [0.277, 0.0, 10.578]], "positions_angstrom": {"Al1": [6.64, 3.49, 2.89], "Al2": [4.87, 0.6, 7.61], "Al3": [2.27, 4.06, 1.76], "Al4": [3.29, 3.56, 9.6], "Al5": [0.26, 8.84, 6.88], "Al6": [3.86, 2.22, 3.16], "Al7": [3.17, 7.87, 3.93], "Al8": [5.97, -0.2, 2.23], "Al9": [10.06, 8.43, 10.14], "Al10": [8.07, 2.17, 9.55], "Al11": [4.71, -0.04, 4.65], "Al12": [8.14, 10.13, 8.16], "Al13": [0.46, 6.26, 5.13], "Al14": [3.46, 5.35, 4.43], "Al15": [5.37, 5.02, 0.51], "Al16": [1.55, 4.8, 7.58], "Al17": [7.13, 4.72, 5.48], "Al18": [10.1, 0.79, 10.67], "Al19": [1.89, 7.46, 0.78], "Al20": [8.29, 7.27, 4.02], "Al21": [7.85, 9.95, 4.78], "Al22": [5.95, 6.98, 3.01], "Al23": [2.87, 0.37, 9.79], "Al24": [0.23, 5.87, 2.11], "Al25": [1.54, 1.74, 7.71], "Al26": [4.91, 2.13, 0.48], "Al27": [2.73, 7.64, 8.69], "Al28": [7.89, 6.03, 0.9], "Al29": [6.01, 8.45, 6.64], "Al30": [8.56, 1.35, 2.71], "Al31": [9.77, 3.57, 4.16], "Al32": [2.48, 9.98, 6.29], "Al33": [5.62, 10.11, 9.77], "Al34": [0.95, 1.42, 2.79], "Al35": [4.57, 7.96, 0.97], "Al36": [2.71, 10.08, 2.18], "Al37": [9.54, 3.67, 7.27], "Al38": [4.51, 5.61, 7.4], "Al39": [10.14, 9.27, 2.44], "Al40": [4.81, 3.06, 5.75], "Al41": [7.15, 7.49, 9.43], "Al42": [9.93, 0.85, 5.75], "Al43": [10.46, 4.06, 10.46], "Al44": [6.22, 3.58, 8.28], "O45": [9.73, 6.1, 3.99], "O46": [8.01, 3.18, 8.09], "O47": [0.76, 10.31, 5.93], "O48": [9.71, 9.16, 8.56], "O49": [5.12, 10.07, 6.33], "O50": [7.03, 6.0, 4.34], "O51": [5.39, 2.39, 2.24], "O52": [5.5, 8.72, 2.36], "O53": [8.98, 8.91, 3.73], "O54": [2.1, 6.56, 4.51], "O55": [1.24, 0.91, 9.28], "O56": [1.8, 3.81, 10.6], "O57": [6.08, 3.57, 4.6], "O58": [1.96, 5.85, 1.54], "O59": [8.75, 4.0, 5.64], "O60": [3.99, 3.88, 0.65], "O61": [2.33, 10.07, 0.54], "O62": [8.89, 0.64, 4.27], "O63": [9.52, 5.29, 1.0], "O64": [4.83, 7.33, 7.3], "O65": [8.72, 0.54, 9.47], "O66": [9.81, 9.76, 0.74], "O67": [3.24, 9.4, 4.8], "O68": [7.5, 0.5, 1.72], "O69": [6.82, 5.84, 10.0], "O70": [4.52, 6.76, 4.11], "O71": [0.61, 4.18, 2.72], "O72": [6.48, 0.24, 8.48], "O73": [6.27, 4.9, 6.99], "O74": [6.35, -0.06, 4.04], "O75": [3.4, 4.04, 3.31], "O76": [10.36, 2.04, 7.15], "O77": [5.26, 6.37, 12.15], "O78": [8.5, 10.51, 6.46], "O79": [2.94, 0.8, 7.09], "O80": [3.82, 1.87, 9.85], "O81": [7.62, 7.09, 2.31], "O82": [2.41, 2.12, 2.14], "O83": [1.13, 10.33, 2.92], "O84": [2.72, 6.01, 7.96], "O85": [10.08, 7.45, 6.29], "O86": [6.79, 4.61, 1.56], "O87": [3.88, 4.59, 5.97], "O88": [6.04, 8.53, 10.32], "O89": [5.19, 0.34, 0.63], "O90": [4.09, 0.24, 2.92], "O91": [7.08, 8.35, 5.21], "O92": [0.41, 2.14, 4.32], "O93": [2.04, 8.68, 7.39], "O94": [2.98, 8.29, 2.2], "O95": [10.09, 1.34, 1.84], "O96": [8.33, 3.04, 3.17], "O97": [6.45, 2.78, 9.97], "O98": [4.09, 10.17, 8.88], "O99": [7.21, 8.49, 7.98], "O100": [10.36, 4.52, 8.72], "O101": [8.67, 7.4, 10.3], "O102": [3.35, 7.56, -0.3], "O103": [0.7, 4.76, 6.04], "O104": [5.34, 2.32, 7.24], "O105": [2.33, 3.29, 8.04], "O106": [1.25, 7.65, 9.76], "O107": [4.68, 4.48, 8.83], "O108": [9.48, 2.62, 10.47], "O109": [10.73, 7.66, 2.03], "Cl110": [4.13, 1.72, 4.85]}}, "gap_in_hse06_ev": 5.53, "gap_in_r2scan_ev": 4.41, "levels": [{"charges": "+1/0", "above_valence_edge_in_hse06_ev": 5.17, "below_conduction_edge_in_hse06_ev": 0.36, "above_valence_edge_in_r2scan_ev": 4.18, "notes_on_hse06": ["Here a carrier lies mainly on the film's atoms beyond the defect's first neighbours at charge 0, in a trap that the film has anyway or that the defect made."]}, {"charges": "0/−1", "above_valence_edge_in_hse06_ev": 4.69, "below_conduction_edge_in_hse06_ev": 0.83, "above_valence_edge_in_r2scan_ev": 3.97, "notes_on_hse06": ["Here a carrier lies mainly on the film's atoms beyond the defect's first neighbours at charge 0 and −1, in a trap that the film has anyway or that the defect made."]}, {"charges": "+1/−1", "above_valence_edge_in_hse06_ev": 4.93, "below_conduction_edge_in_hse06_ev": 0.59, "above_valence_edge_in_r2scan_ev": 4.08, "notes_on_hse06": ["Here a carrier lies mainly on the film's atoms beyond the defect's first neighbours at charge −1, in a trap that the film has anyway or that the defect made."]}], "states_in_hse06": [{"charge": "+1", "unpaired_electrons": 0, "lowest_of_the_charges_tried_at_fermi_levels": "below 4.93 eV", "formation_energy_in_hse06_ev": -0.05, "formation_energy_in_r2scan_ev": 0.97, "correction_included_in_hse06_ev": 0.15, "bonds_of_the_added_Cl": "Al at 2.15, Al at 2.34 Å", "unpaired_electrons_tried_in_either_method": [0], "starts": {"HSE06": 1, "r²SCAN": 9}, "largest_force_ev_per_angstrom": 0.039, "relaxed_positions_of_atoms_that_moved_over_0.15_angstrom": {"Al1": [6.81, 3.28, 2.78], "Al5": [0.44, 8.92, 6.9], "Al6": [3.65, 2.28, 3.08], "Al7": [3.48, 7.72, 3.71], "Al8": [5.84, 0.68, 2.41], "Al10": [7.95, 2.1, 9.66], "Al11": [5.22, -1.15, 4.52], "Al13": [0.59, 6.45, 5.0], "Al14": [3.16, 5.23, 4.45], "Al16": [1.56, 4.7, 7.28], "Al17": [7.26, 4.66, 5.37], "Al20": [8.43, 7.11, 3.77], "Al22": [5.92, 6.69, 3.14], "Al23": [2.87, 0.29, 9.6], "Al26": [4.77, 2.21, 0.42], "Al29": [5.83, 8.55, 6.98], "Al30": [8.79, 1.73, 3.02], "Al31": [10.08, 3.85, 4.38], "Al32": [2.84, 9.92, 6.3], "Al33": [5.79, 10.16, 9.89], "Al37": [9.36, 3.47, 7.41], "Al40": [5.01, 3.34, 5.86], "Al41": [7.13, 7.55, 9.63], "Al43": [10.47, 4.08, 10.29], "O46": [7.87, 3.02, 8.14], "O47": [0.99, 10.39, 5.96], "O49": [4.8, 10.02, 6.46], "O50": [7.14, 6.17, 4.53], "O51": [5.17, 2.45, 2.25], "O52": [5.23, 8.4, 3.08], "O54": [2.12, 6.68, 4.23], "O58": [1.95, 5.87, 1.37], "O59": [8.89, 4.14, 5.85], "O64": [4.76, 7.29, 7.52], "O65": [8.61, 0.47, 9.69], "O67": [3.4, 9.14, 4.75], "O68": [7.34, 1.63, 2.14], "O70": [4.51, 6.32, 4.17], "O73": [6.15, 4.65, 6.79], "O75": [3.25, 4.02, 3.23], "O79": [2.93, 0.63, 7.52], "O81": [7.55, 6.95, 2.26], "O82": [2.35, 2.11, 1.94], "O85": [10.24, 7.54, 6.28], "O88": [6.11, 8.61, 10.65], "O89": [5.45, 0.53, 0.67], "O91": [6.62, 8.72, 5.41], "O94": [3.01, 8.3, 2.04], "O96": [8.52, 3.4, 3.48], "O98": [4.29, 10.09, 9.03], "O99": [7.13, 8.57, 8.2], "O100": [10.37, 4.49, 8.48], "O103": [1.03, 4.8, 5.56], "Cl110": [3.37, 1.83, 5.17]}}, {"charge": "0", "unpaired_electrons": 1, "carriers": "some trapped elsewhere in the film", "formation_energy_in_hse06_ev": 5.12, "formation_energy_in_r2scan_ev": 5.15, "bonds_of_the_added_Cl": "Al at 2.27, Al at 2.60 Å", "shortest_new_or_shortened_unbridged_contacts_between_the_films_cations": ["Al6–Al40 at 2.69 Å"], "atoms_with_most_spin": [{"atom": "Al40", "spin": 0.36, "from_the_added_atom_angstrom": 2.7, "bonds": "O at 1.77, O at 1.80, O at 1.81, Al at 2.69 Å"}, {"atom": "Al6", "spin": 0.24, "from_the_added_atom_angstrom": 2.3, "bonds": "O at 1.78, O at 1.79, O at 1.82, O at 2.10, Cl at 2.27, Al at 2.69 Å"}, {"atom": "Cl110", "spin": 0.14}], "unpaired_electrons_tried_in_either_method": [1], "starts": {"HSE06": 1, "r²SCAN": 21}, "largest_force_ev_per_angstrom": 0.044, "relaxed_positions_of_atoms_that_moved_over_0.15_angstrom": {"Al1": [6.85, 3.31, 2.8], "Al2": [4.82, 0.67, 7.75], "Al4": [3.21, 3.52, 9.48], "Al5": [0.44, 8.86, 6.95], "Al6": [3.74, 2.29, 3.28], "Al7": [3.46, 7.72, 3.72], "Al8": [5.89, 0.73, 2.43], "Al10": [7.88, 2.06, 9.61], "Al11": [5.13, -1.05, 4.44], "Al13": [0.6, 6.42, 5.03], "Al14": [3.19, 5.23, 4.49], "Al16": [1.54, 4.7, 7.32], "Al20": [8.46, 7.09, 3.75], "Al22": [5.93, 6.73, 3.18], "Al23": [2.86, 0.3, 9.59], "Al24": [0.31, 5.81, 1.97], "Al25": [1.42, 1.65, 7.76], "Al26": [4.76, 2.23, 0.46], "Al27": [2.88, 7.57, 8.61], "Al29": [5.72, 8.6, 6.97], "Al30": [8.87, 1.76, 3.08], "Al31": [10.03, 3.92, 4.35], "Al32": [2.78, 9.98, 6.28], "Al33": [5.78, 10.19, 9.91], "Al37": [9.33, 3.48, 7.4], "Al40": [4.91, 3.11, 5.58], "Al41": [7.11, 7.58, 9.64], "Al43": [10.45, 4.03, 10.31], "O45": [9.84, 5.99, 3.94], "O46": [7.83, 2.99, 8.09], "O49": [4.74, 10.11, 6.45], "O50": [7.16, 6.27, 4.58], "O51": [5.2, 2.47, 2.27], "O52": [5.2, 8.41, 3.03], "O53": [8.9, 8.77, 3.8], "O54": [2.12, 6.66, 4.24], "O57": [6.26, 3.66, 4.53], "O58": [1.97, 5.86, 1.35], "O59": [8.87, 4.21, 5.86], "O61": [2.42, 10.22, 0.52], "O62": [8.96, 0.48, 4.26], "O64": [4.67, 7.32, 7.55], "O65": [8.59, 0.43, 9.71], "O67": [3.36, 9.12, 4.77], "O68": [7.4, 1.65, 2.19], "O70": [4.52, 6.37, 4.23], "O72": [6.52, 0.41, 8.53], "O79": [2.88, 0.62, 7.61], "O81": [7.55, 6.93, 2.27], "O84": [2.62, 5.94, 7.87], "O85": [10.25, 7.48, 6.33], "O88": [6.12, 8.64, 10.69], "O89": [5.45, 0.55, 0.7], "O91": [6.51, 8.75, 5.41], "O92": [0.19, 2.18, 4.16], "O96": [8.55, 3.46, 3.41], "O97": [6.34, 2.89, 9.99], "O98": [4.3, 10.08, 9.03], "O99": [7.04, 8.63, 8.22], "O100": [10.33, 4.48, 8.51], "O103": [1.05, 4.78, 5.59], "O104": [5.26, 2.3, 7.11], "O105": [2.22, 3.21, 7.96], "O108": [9.42, 2.62, 10.32], "Cl110": [2.68, 1.63, 5.17]}}, {"charge": "−1", "unpaired_electrons": 0, "carriers": "some trapped elsewhere in the film", "lowest_of_the_charges_tried_at_fermi_levels": "above 4.93 eV", "formation_energy_in_hse06_ev": 9.81, "formation_energy_in_r2scan_ev": 9.12, "correction_included_in_hse06_ev": 0.3, "bonds_of_the_added_Cl": "Al at 2.39, Al at 2.45, Al at 2.58 Å", "shortest_new_or_shortened_unbridged_contacts_between_the_films_cations": ["Al6–Al40 at 2.45 Å"], "trapped_pairs": [{"what": "a pair of electrons", "mainly_on": [{"atom": "Al40", "share": 0.33, "from_the_added_atom_angstrom": 3.1, "bonds": "O at 1.81, O at 1.83, O at 1.90, Al at 2.45 Å"}, {"atom": "Al6", "share": 0.24, "from_the_added_atom_angstrom": 2.4, "bonds": "O at 1.82, O at 1.83, O at 1.84, Cl at 2.39, Al at 2.45 Å"}, {"atom": "Cl110", "share": 0.12}]}], "other_minima": [{"uncorrected_energy_over_this_in_hse06_ev": 0.22, "unpaired_electrons": 0}], "unpaired_electrons_tried_in_either_method": [0, 2], "starts": {"HSE06": 4, "r²SCAN": 25}, "largest_force_ev_per_angstrom": 0.029, "relaxed_positions_of_atoms_that_moved_over_0.15_angstrom": {"Al1": [6.85, 3.33, 2.78], "Al4": [3.21, 3.53, 9.46], "Al5": [0.44, 8.8, 6.99], "Al6": [3.79, 2.4, 3.38], "Al7": [3.46, 7.71, 3.71], "Al8": [5.89, 0.76, 2.42], "Al10": [7.87, 2.06, 9.59], "Al11": [5.11, -1.02, 4.36], "Al13": [0.62, 6.41, 5.03], "Al14": [3.22, 5.23, 4.51], "Al16": [1.56, 4.71, 7.3], "Al17": [7.22, 4.85, 5.52], "Al20": [8.46, 7.08, 3.73], "Al22": [5.93, 6.71, 3.17], "Al23": [2.86, 0.31, 9.56], "Al24": [0.31, 5.83, 1.93], "Al26": [4.75, 2.24, 0.45], "Al27": [2.91, 7.58, 8.59], "Al29": [5.7, 8.63, 6.94], "Al30": [8.91, 1.79, 3.09], "Al31": [9.99, 3.97, 4.3], "Al32": [2.75, 9.99, 6.24], "Al33": [5.78, 10.2, 9.9], "Al37": [9.34, 3.49, 7.36], "Al40": [4.92, 3.02, 5.47], "Al41": [7.1, 7.59, 9.62], "Al43": [10.45, 4.03, 10.29], "O45": [9.85, 6.0, 3.93], "O46": [7.84, 3.0, 8.07], "O49": [4.73, 10.14, 6.43], "O50": [7.16, 6.3, 4.58], "O51": [5.2, 2.49, 2.23], "O52": [5.2, 8.39, 2.98], "O53": [8.91, 8.76, 3.79], "O54": [2.12, 6.66, 4.23], "O57": [6.32, 3.72, 4.53], "O58": [1.96, 5.87, 1.29], "O59": [8.88, 4.25, 5.84], "O61": [2.42, 10.22, 0.48], "O62": [8.99, 0.44, 4.23], "O63": [9.53, 5.26, 0.84], "O64": [4.66, 7.34, 7.54], "O65": [8.6, 0.44, 9.69], "O67": [3.37, 9.09, 4.77], "O68": [7.42, 1.66, 2.2], "O70": [4.53, 6.37, 4.22], "O71": [0.71, 4.21, 2.59], "O72": [6.53, 0.43, 8.52], "O74": [6.48, -0.01, 3.91], "O75": [3.24, 4.14, 3.2], "O79": [2.87, 0.64, 7.57], "O81": [7.55, 6.91, 2.25], "O85": [10.26, 7.4, 6.39], "O88": [6.12, 8.65, 10.68], "O89": [5.47, 0.57, 0.68], "O90": [4.21, 0.14, 2.98], "O91": [6.49, 8.76, 5.38], "O92": [0.08, 2.24, 4.11], "O93": [2.2, 8.7, 7.39], "O94": [2.97, 8.32, 2.04], "O96": [8.55, 3.52, 3.34], "O97": [6.34, 2.91, 9.97], "O98": [4.3, 10.1, 9.0], "O99": [7.02, 8.64, 8.19], "O100": [10.34, 4.47, 8.49], "O103": [1.08, 4.78, 5.58], "O105": [2.23, 3.22, 7.94], "O106": [1.31, 7.79, 9.7], "O108": [9.4, 2.63, 10.32], "Cl110": [2.38, 1.37, 5.01]}}]}